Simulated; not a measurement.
{"formula": "SrNi4O8", "space_group": "R-3m", "property": "Raman spectrum", "method": {"name": "harmonic modes at Γ, from force constants by displacements in r²SCAN+U", "program": "The DFT code, with our own scripts for the modes and their symmetries", "known_error": "In our tests on 11 magnets with a gap, ten of them with a U, half of 62 measured Raman lines were met within 1.2%, and nine in ten within 3.8%."}, "notes": ["Only a few kinds of bond are examined in naming a mode's motion, so it may also stretch others.", "The magnetic order has less symmetry than the atoms, and the modes are averaged over its domains, so any splitting that it causes is left out.", "Scattering by magnons is left out.", "The remaining notes are on the crystal's structure and ground state.", "In our tests on oxides of divalent Mn or Ni, the gap in r²SCAN with a U was mostly too narrow, by up to 1.8 eV.", "r²SCAN+U can choose the wrong magnetic order, or give one to a crystal that really has none."], "caution": "The crystal's structure or ground state is in some doubt; see the notes after the results.", "values": {"lines_allowed_by_symmetry": 7, "strongest_line_cm-1": null, "strongest_line_percent_of_area": null, "strongest_line_efficiency_1e-9_per_cm_per_sr": null, "total_efficiency_1e-9_per_cm_per_sr": null, "lines": [{"frequency_cm-1": 423, "symmetry": "Eg", "kinetic_energy_and_motion": "O 100%"}, {"frequency_cm-1": 442, "symmetry": "A1g", "kinetic_energy_and_motion": "O 100%"}, {"frequency_cm-1": 457, "symmetry": "Eg", "kinetic_energy_and_motion": "O 100%"}, {"frequency_cm-1": 502, "symmetry": "Eg", "kinetic_energy_and_motion": "O 100%; stretches Ni–O"}, {"frequency_cm-1": 572, "symmetry": "Eg", "kinetic_energy_and_motion": "O 100%; stretches Ni–O"}, {"frequency_cm-1": 588, "symmetry": "A1g", "kinetic_energy_and_motion": "O 100%"}, {"frequency_cm-1": 599, "symmetry": "A1g", "kinetic_energy_and_motion": "O 100%; stretches Ni–O"}], "optical_modes_by_where_symmetry_allows_them": {"Raman": "3A1g + 4Eg", "infrared": "6A2u + 8Eu", "neither Raman nor infrared": "2A1u + A2g"}}, "structure": {"cell": {"a": 5.667, "c": 17.92}, "sites": [["Sr", "3a", 0, 0, 0], ["Ni", "3b", 0, 0, 0.5], ["Ni", "9d", 0.5, 0, 0.5], ["O", "6c", 0, 0, 0.2198], ["O", "18h", 0.1562, 0.8438, 0.1114]], "relaxed_in": "r²SCAN+U (U = 2.4 eV on Ni)", "starting_structure": "a calculated one from the Materials Project"}, "ground_state": {"method": "r²SCAN+U", "program": "dft", "energy_above_hull_meV_per_atom": 38, "magnetic_order": "antiferromagnetic"}, "notes_on_the_results": {"notes": ["The lines' areas aren't calculated. The DFT code gives a magnet's only in a GGA, and in PBEsol without a U this one has no gap, or almost none.", "A separate calculation of its harmonic spectrum, by frozen waves, found no imaginary mode at its own wavevectors.", "The remaining notes are on the crystal's structure and ground state.", "Learned potentials relaxed some other structures of this formula and put them higher, and DFT didn't calculate them, so one may still be lower."]}, "run_times": {"this_property": ["r²SCAN+U finite-difference Γ-point phonons with their ground state (26 atoms, 120 k-points, spin-polarised): 8.8 min on one H100 GPU.", "PBEsol single point (26 atoms, 30 k-points, spin-polarised): 29 s on 4 vCPUs (AMD EPYC).", "Together these used 1.9 vCPU-minutes and 8.8 min of an H100."]}}